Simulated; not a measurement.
{"formula": "MgCd2ZnSe4", "space_group": "I-4", "property": "point defect", "of": {"defect": "Al on Zn's site"}, "method": {"name": "HSE06 supercell at one k-point, with the atoms held where r²SCAN+rVV10 left them after a search in PBEsol, and corrected for its size", "program": "VASP 6.6.1, with our DFT code for the band gap and the permittivities, and pydefect 0.10.1 for the correction", "known_error": "Twenty donors' levels were 0.13 eV from measured ones on average, but the eight deeper than 0.1 eV were 0.3 off and the worst 1.2."}, "notes": ["Charges from +1 to −1 were calculated, in a supercell of 48 atoms whose images lie 11.1 Å apart. There, at one mean-value k-point, away from Γ, VASP relaxed eight defect structures with PBEsol, and then, with r²SCAN+rVV10, the best at each charge that the defect held. A relaxation stops, often at its first step in the second functional, once it is predicted to gain under 4 meV more in the first or 8 meV in the second, and that gain is counted. One that runs out of steps may have up to 50 meV left. The size correction (after Kumagai and Oba) uses a static permittivity of 8.8.", "Only the nearest neighbours are listed, so longer bonds may be left out.", "A shallow level's depth isn't the hybrid's own, since the model takes its mass and permittivity from the study in r²SCAN.", "The remaining notes are on the crystal's structure and ground state.", "The gap in r²SCAN+rVV10 is typically 20 to 30% too narrow, by our tests."], "caution": "Some of these results are doubtful; see the notes after them.", "values": {"host_band_gap_eV": 2.23, "stable_charges": [1, 0], "transition_levels": [{"charges": "+1/0", "above_valence_band_eV": 2.2, "below_conduction_band_eV": 0.03, "kind": "shallow donor"}]}, "structure": {"cell": {"a": 5.946, "c": 11.843}, "sites": [["Mg", "2a", 0, 0, 0], ["Cd", "2b", 0, 0, 0.5], ["Cd", "2c", 0, 0.5, 0.25], ["Zn", "2d", 0, 0.5, 0.75], ["Se", "8g", 0.2299, 0.2579, 0.8716]], "relaxed_in": "r²SCAN+rVV10", "starting_structure": "a calculated one from the Open Quantum Materials Database"}, "ground_state": {"method": "r²SCAN+rVV10", "program": "our DFT code", "energy_above_hull_meV_per_atom": 12, "magnetic_order": "none"}, "notes_on_the_results": {"notes": ["VASP then ran HSE06 on two of the defect's structures and on the perfect cell, with the atoms held. Those are the states that were stable in r²SCAN or might become so, and the hybrid hasn't tested any other charge. The valence-band top is the perfect cell's highest level, moved by r²SCAN's step from its k-point to the true top, and the gap of 2.2 eV is HSE06's by our DFT code.", "As the Fermi level rises through the gap, the defect's charge goes from +1 to 0. (+1/0) is shallow: no deeper state of its electron was found, and a hydrogen-like model with a calculated band mass of 0.15 free-electron masses binds it by roughly 0.027 eV. No negative state was found to be stable in the gap.", "Counting from the valence-band top, the study from r²SCAN+rVV10's energies, in the same gap, has (+1/0) shallow, about 0.027 eV from the conduction-band bottom by a hydrogen-like model.", "At a charge of +1, it has 4 Se at 2.40 Å, where Zn had 4 Se at 2.45 Å.", "In HSE06 some of the charge is in a band at a charge of 0, so that state is left out.", "At a charge of −1 the extra electrons spread widely from each of the search's usual starting structures that settled in PBEsol, whose conduction band lies too low. So three distorted starting structures were relaxed again at a k-point where that band lies 0.73 eV higher. The lowest structure that kept those electrons localised was relaxed in r²SCAN+rVV10 at the usual k-point, and kept them there too.", "These further numbers aren't settled. A state at a charge of 0 isn't counted, since some of the charge is in a band. If it is counted, then by HSE06's own states, at +1 and 0, (+1/0) lies 0.67 eV inside the conduction band. The energy of so spread an electron depends on the cell. At its one k-point, the perfect crystal's lowest empty level lies 1.03 eV above the conduction-band bottom, and the electron gains up to 0.10 eV by exchange with itself."]}, "run_times": {"this_property": ["Our DFT code, r²SCAN single point, 2 runs (8 atoms): 6 s (4×4×4 k-mesh) and 14 s (200 k-points) on 4 vCPUs.", "Our DFT code, r²SCAN single point with band energies, 3 runs (8 atoms): from 11 s (4×4×4 k-mesh, bands at 62 k-points) to 14 s (5×5×5 k-mesh, bands at 4 k-points) on 4 vCPUs, summing to 39 s.", "Our DFT code, HSE06 single point (8 atoms, 4×4×4 k-mesh): 39 s on 16 vCPUs (AMD EPYC).", "Our DFT code, r²SCAN DFPT Γ-point phonons, permittivity and Born charges with their ground state (8 atoms, 75 k-points, further k-points of its own for the field's response): 43 s on 16 vCPUs (AMD EPYC).", "pydefect, finite-size charge corrections, 9 runs: 2 s each on 4 vCPUs, summing to 18 s.", "Its runs, timed or not, include those on the perfect crystal, and the semilocal search for the defect's structures."]}}